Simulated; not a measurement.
{"material": "amorphous Ge₃₈Sb₂₄Se₃₈", "family": "infrared chalcogenide glasses", "design": {"base": "Sb", "second": "Ge", "second_percent": 38, "third": "Se", "third_percent": 38, "fourth": null, "fourth_percent": 0}, "nominal_atomic_percent": {"Ge": 38.0, "Sb": 24.0, "Se": 38.0}, "method": "One cell of this glass, which learned potentials quenched from the melt and DFT then relaxed. One cell's values scatter about the glass's. The melts were cooled under a load, which was chosen to bring six trial glasses near their measured densities. So fast a quench leaves more disorder than a real glass has, and the composition may really crystallise or unmix. VASP then calculated the cells in r²SCAN+rVV10 at one k-point, without spin. A cell counts as relaxed if no force is over 0.15 eV/Å. A learned potential proposes how the ions follow a strain or a field, and directions in which it slides are pinned. That can leave one cell's modulus a fifth too high. The moduli are Voigt's averages, an upper bound. Neighbours are counted within 0.4 Å of the sum of their covalent radii but not across four-membered rings, and their means are over the atoms. The mean bond length averages each kind of bond's median. The formation energy is from the elements' crystals and molecules, whose runs had their own cutoff and k-meshes, with no correction. The electrons' responses are plain r²SCAN's. The spectrum is of independent electrons on a finer mesh, with the empty bands raised by HSE06's shift. Tauc's line is fitted where α is 100,000 to 400,000 per cm. The index is at 1550 nm, from that spectrum alone. The index leaves out the defects' absorption, below the Tauc gap or under 0.25 eV in r²SCAN. A nearly gapless cell's index can be a fifth from the others'.", "check_against_measurements": {"summary": "Against measurements on chalcogenide films and glasses, this method's mean error, and its root-mean-square error in a change, were: density 3% low and 4% (32 cases, and 1 with no value); Young's modulus 14% low and 20% (32 cases); index 7% high and 11% (18 cases); dielectric constant κ 4% high and 24% (8 cases, and 2 with no value); Tauc gap 22% low and 29% (27 cases). Over amorphous materials of all sorts, they were 1% high and 2% for 50 bond lengths, and 1% high and 13% for 53 coordination numbers. Between like materials the Tauc gap did no better than predicting no change. There were too few cases to judge dielectric constant κ. No formation energy or thermal conductivity was compared.", "properties": {"density": {"bar": "met", "least_change_taken_as_resolved": "10%"}, "Young's modulus": {"bar": "missed, with an error in a change of 20%, against a bar of 13% and 44% for predicting no change", "least_change_taken_as_resolved": "22%"}, "refractive index": {"bar": "missed, with an error in a change of 11%, against a bar of 3.5% and 22% for predicting no change", "least_change_taken_as_resolved": "13%"}, "mean bond length": {"bar": "missed, with an error in a change of 2.7% among films, against a bar of 2% and 22% for predicting no change", "least_change_taken_as_resolved": "4%"}, "mean coordination number": {"bar": "missed, with an error in a change of 13% (15% among films), against a bar of 10% and 69% for predicting no change", "least_change_taken_as_resolved": "17%"}}, "failed": {"Tauc gap, between like materials": "an error in a change of 29%, against a bar of 9% and 24% for predicting no change"}}, "atoms_in_the_cell": {"Ge": 38, "Sb": 24, "Se": 38}, "density_g_per_cm3": 5.236, "youngs_modulus_gpa": 35.45, "mean_coordination": 3.04, "mean_bond_length_angstrom": 2.584, "formation_energy_ev_per_atom": -0.044, "bulk_modulus_gpa": 25.34, "shear_modulus_gpa": 13.991, "failures": [], "structure_from_the_learned_potential": {"cubic_cell_side_angstrom": 14.058, "positions_angstrom": {"Ge": [[1.885, 0.932, 9.009], [8.52, 11.697, 8.385], [14.021, 10.369, 1.173], [4.359, 3.485, 3.263], [8.363, 9.183, 8.323], [10.448, 2.193, 13.351], [9.44, 13.614, 2.619], [0.11, 10.683, 12.738], [13.048, 0.229, 0.35], [3.662, 11.699, 2.168], [6.192, 8.09, 7.968], [5.919, 10.685, 2.043], [6.029, 2.041, 8.719], [8.788, 1.004, 6.261], [0.182, 2.447, 11.132], [6.688, 0.015, 0.167], [5.122, 5.081, 5.898], [6.497, 7.975, 3.836], [11.359, 7.753, 13.318], [7.969, 2.204, 10.285], [11.772, 8.615, 6.68], [1.349, 3.185, 0.863], [7.863, 6.02, 3.086], [7.989, 1.629, 12.77], [7.379, 5.296, 12.633], [12.835, 8.153, 1.321], [4.219, 0.495, 0.328], [10.218, 11.834, 0.986], [9.428, 9.843, 2.274], [11.25, 8.548, 3.183], [10.219, 2.772, 5.329], [4.0, 3.412, 11.452], [1.318, 5.522, 13.247], [3.465, 1.195, 2.554], [8.477, 6.265, 0.612], [5.034, 7.543, 5.841], [11.364, 2.615, 8.449], [6.53, 6.03, 9.409]], "Sb": [[6.608, 9.228, 11.679], [13.595, 7.034, 11.873], [6.875, 3.718, 4.315], [12.251, 6.305, 9.498], [1.561, 12.315, 9.642], [6.102, 0.856, 6.3], [9.09, 8.203, 10.652], [12.119, 13.686, 10.465], [12.966, 9.567, 8.911], [5.011, 12.048, 9.536], [1.29, 12.441, 5.687], [10.788, 10.875, 10.323], [9.653, 0.618, 8.875], [2.395, 8.262, 5.836], [13.342, 12.26, 7.863], [8.804, 4.86, 10.344], [1.27, 9.121, 10.93], [0.241, 5.497, 7.61], [12.563, 1.507, 5.0], [4.549, 9.237, 9.675], [6.206, 12.07, 6.943], [10.792, 3.995, 2.921], [2.717, 7.15, 2.024], [7.582, 10.393, 4.13]], "Se": [[8.771, 8.639, 0.284], [5.055, 4.32, 8.319], [3.027, 4.22, 5.124], [7.433, 11.862, 10.641], [11.038, 1.332, 1.739], [4.151, 4.978, 1.393], [12.065, 3.716, 10.479], [10.437, 4.353, 7.13], [2.142, 7.208, 8.207], [2.686, 7.667, 13.533], [4.246, 1.195, 10.099], [1.824, 10.227, 2.734], [1.12, 1.104, 2.388], [13.198, 3.792, 3.853], [11.77, 10.399, 12.755], [3.073, 12.484, 0.037], [6.511, 3.306, 13.659], [9.461, 7.922, 6.651], [10.618, 5.336, 0.178], [6.953, 11.68, 0.074], [5.442, 8.334, 1.655], [10.132, 6.405, 4.015], [2.765, 1.891, 13.079], [12.566, 12.093, 2.052], [5.479, 6.483, 11.618], [13.131, 6.874, 5.743], [4.005, 13.344, 3.876], [0.409, 12.976, 11.972], [7.33, 0.695, 2.397], [13.403, 1.866, 7.456], [11.97, 10.131, 4.864], [0.119, 6.238, 1.783], [2.988, 10.671, 6.674], [10.915, 13.83, 12.815], [9.704, 13.224, 5.022], [13.363, 2.908, 13.526], [2.602, 0.389, 6.697], [1.781, 4.354, 10.708]]}}, "structure_relaxed_by_dft": {"cubic_cell_side_angstrom": 14.017, "positions_angstrom": {"Ge": [[1.981, 0.971, 9.018], [8.748, 11.648, 8.163], [13.897, 10.286, 1.182], [4.373, 3.383, 3.271], [8.209, 9.181, 8.305], [10.317, 2.198, 13.231], [9.428, 13.598, 2.492], [0.123, 10.651, 12.723], [12.917, 0.211, 0.273], [3.555, 11.566, 2.184], [5.988, 8.219, 8.027], [5.806, 10.572, 2.065], [6.149, 2.07, 8.717], [8.9, 1.072, 6.112], [0.102, 2.493, 11.099], [6.643, 13.927, 0.015], [5.164, 4.996, 5.925], [6.53, 7.94, 3.945], [11.141, 7.734, 13.195], [8.17, 2.405, 10.143], [11.415, 8.767, 6.759], [1.288, 3.102, 0.982], [7.833, 5.984, 3.136], [7.943, 1.512, 12.515], [7.131, 5.343, 12.663], [12.653, 8.079, 1.238], [4.207, 0.439, 0.315], [10.118, 11.771, 0.835], [9.308, 9.847, 2.241], [11.077, 8.477, 3.113], [10.457, 2.784, 5.121], [3.931, 3.399, 11.567], [1.258, 5.431, 13.245], [3.495, 1.094, 2.572], [8.24, 6.301, 0.682], [5.065, 7.456, 5.87], [11.415, 2.675, 8.378], [6.339, 6.138, 9.377]], "Sb": [[5.889, 8.848, 11.913], [13.51, 6.998, 11.908], [6.891, 3.643, 4.308], [12.203, 6.429, 9.471], [1.773, 12.318, 9.648], [6.196, 0.907, 6.296], [8.643, 8.494, 10.876], [12.148, 13.553, 10.287], [13.264, 9.392, 8.886], [5.496, 12.193, 9.938], [1.5, 12.419, 5.605], [11.069, 10.815, 10.138], [9.727, 0.664, 8.759], [2.409, 8.098, 5.729], [13.586, 12.115, 7.818], [8.716, 5.495, 10.479], [1.311, 9.026, 10.998], [0.061, 5.529, 7.453], [12.787, 1.383, 5.078], [4.326, 9.533, 9.599], [6.199, 12.118, 7.146], [11.438, 4.176, 2.826], [2.608, 6.978, 2.183], [7.515, 10.398, 4.153]], "Se": [[8.484, 8.653, 0.289], [5.029, 4.32, 8.3], [3.064, 4.127, 5.148], [8.026, 11.915, 10.588], [10.994, 1.385, 1.651], [4.11, 4.898, 1.424], [11.953, 3.782, 10.453], [10.638, 4.38, 6.92], [2.189, 6.992, 8.078], [2.544, 7.621, 13.695], [4.346, 1.279, 10.125], [1.693, 10.132, 2.807], [1.157, 0.92, 2.381], [13.601, 3.707, 4.178], [11.737, 10.366, 12.645], [3.007, 12.383, 0.048], [6.44, 3.207, 13.489], [9.132, 7.743, 6.651], [10.219, 5.234, 14.001], [6.872, 11.52, 0.032], [5.335, 8.208, 1.808], [10.13, 6.327, 4.036], [2.674, 1.805, 13.058], [12.441, 12.062, 1.99], [5.057, 6.359, 11.496], [13.063, 7.181, 5.742], [4.115, 13.211, 3.88], [0.506, 12.941, 11.901], [7.308, 0.676, 2.248], [13.497, 1.81, 7.537], [11.617, 10.122, 4.768], [13.922, 6.129, 1.812], [3.184, 10.536, 6.413], [10.905, 13.817, 12.634], [9.787, 13.222, 4.876], [13.298, 2.917, 13.526], [2.75, 0.414, 6.716], [1.732, 4.344, 10.714]]}}, "run_times": ["melt and quench on a learned NEP in LAMMPS, and an anneal on PET-MAD-S 1.6, 6 runs (100 atoms): 1,256 to 1,681 s each on 4 vCPUs (AMD EPYC).", "r²SCAN+rVV10 relaxation in VASP, 6 runs (100 atoms): 666 to 1,062 s each on 16 vCPUs (AMD EPYC, Intel Xeon).", "r²SCAN response to a field in VASP, 4 runs (100 atoms): 1,092 to 3,518 s each on 16 vCPUs (AMD EPYC, Intel Xeon).", "r²SCAN+rVV10 force constants in VASP, 4 runs (100 atoms): 456 to 1,213 s each on 16 vCPUs (AMD EPYC, Intel Xeon).", "r²SCAN+rVV10 elastic constants in VASP, 6 runs (100 atoms): 649 to 1,592 s each on 16 vCPUs (AMD EPYC, Intel Xeon).", "HSE06 levels in VASP, 4 runs (100 atoms): 176 to 429 s each on 16 vCPUs (AMD EPYC).", "r²SCAN optical spectrum in VASP, 4 runs (100 atoms): 357 to 539 s each on 16 vCPUs (AMD EPYC, Intel Xeon)."]}